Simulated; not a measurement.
{"formula": "BiNiTe", "space_group": "P3m1", "property": "one free layer's structure and bands, and the energy to peel it off the crystal", "method": {"name": "r²SCAN+rVV10", "program": "dft", "known_error": "In our tests its exfoliation energies lay within the wide scatter of measurements for three crystals and 35% under the one measurement for a fourth, and of gapless layers only graphene has been compared, whose work function it put 0.3 eV too low."}, "notes": ["The layer is polar, so its work functions are for its lower face and then its upper one, by the heights in its structure.", "The layer's values leave out spin–orbit coupling.", "The layer was relaxed with about 14 Å of vacuum between its images, keeping its symmetry, and wasn't tested for distortions or unstable vibrations. Its cell is converged to about 0.3% by its stress, with any steps made between relaxations in fixed cells.", "The space group and the ground state are the bulk crystal's, as are the sizes of the errors in the later notes, though their warnings about the method hold for the layer too."], "caution": "Some of these results are doubtful; see the notes after them.", "values": {"exfoliation_energy_meV_per_Å2": 41.0, "exfoliation_energy_meV_per_atom": 181, "layer_band_gap_eV": 0.0, "layer_states_at_fermi_level_per_eV_per_atom": 0.33, "layer_work_function_eV": [3.72, 4.47], "layer_step_in_vacuum_level_eV": 0.75, "layer_magnetic_order": "none", "layer_thickness_between_outermost_nuclei_Å": 2.51, "layer_strain_when_freed_percent": -0.5, "layer_spacing_in_the_crystal_Å": 5.33, "shortest_contact_between_layers_Å": 3.58}, "structure": {"free_layer": {"layer_group_in_its_standard_setting": "p3m1", "cell": {"a": 3.892, "b": 3.892, "gamma": 120.0}, "columns": ["element", "x", "y", "height_Å"], "atoms": [["Bi", 0.0, 0.0, -1.257], ["Ni", 0.6667, 0.3333, 0.142], ["Te", 0.3333, 0.6667, 1.257]], "relaxed_in": "r²SCAN+rVV10"}, "bulk_crystal": {"cell": {"a": 3.913, "c": 5.333}, "sites": [["Bi", "1a", 0, 0, 0], ["Ni", "1b", "1/3", "2/3", 0.264], ["Te", "1c", "2/3", "1/3", 0.4791]], "relaxed_in": "r²SCAN+rVV10", "starting_structure": "a calculated one from the Alexandria database"}}, "ground_state": {"method": "r²SCAN+rVV10", "program": "dft", "energy_above_hull_meV_per_atom": 0, "magnetic_order": "none"}, "notes_on_the_results": {"notes": ["The shortest contact between the crystal's layers is Bi–Te, which may be partly a chemical bond, unlike those in the van der Waals crystals of our tests.", "The longer bonds between the layers would make the crystal count as three-dimensional if all were about 0.1 Å shorter, so calling it layered says little about how firmly the layers hold."]}, "run_times": {"this_property": ["r²SCAN+rVV10 single point, 10 runs (3 atoms): from 9 s (196 k-points, cell with vacuum) to 50 s (2,548 k-points) on 4 vCPUs (AMD EPYC), summing to 4.6 min.", "r²SCAN+rVV10 single point (3 atoms, 2,548 k-points): 25 s on 16 vCPUs (AMD EPYC).", "r²SCAN+rVV10 relaxation in a fixed cell, 3 runs (3 atoms, 196 k-points, cell with vacuum, 4 steps): 11 to 16 s each on 4 vCPUs (AMD EPYC), summing to 40 s.", "r²SCAN+rVV10 single point with band energies (3 atoms, 196 k-points, bands at 115 k-points, cell with vacuum): 17 s on 4 vCPUs (AMD EPYC).", "Together these used 29 vCPU-minutes."]}}